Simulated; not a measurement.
{"formula": "CmBrCl2", "space_group": "Pm", "property": "relaxed structure and formation energy", "method": {"name": "r²SCAN+rVV10", "program": "dft", "known_error": "On compounds of Pa to Cm in our tests, with or without rVV10, it missed over 50 measured formation enthalpies by 0.07 to 0.08 eV per atom and 147 volumes by 2.2% on average."}, "notes": ["DFT took every step of the relaxation. No distortion of lower symmetry was looked for, except any that an order of spins or orbitals brings, so the crystal may be unstable against one.", "The values with spin–orbit coupling rest on a further run, with no atom moved and the spins started along c. All the others leave it out. With Pa to Cm we haven't tested the coupling's effect on the formation energy against measurement, and it can differ much between functionals and between programs.", "The hull is built from a list of measured and predicted phases of these elements, in the same method. Most of those were relaxed by a learned potential and then loosely by DFT, which in a few left the potential's cell as it was.", "In our tests the cohesive energies of Th to Cm missed by up to 1 eV per atom.", "The density takes Cm's mass number as 247.", "A label such as Cm1 counts that element's sites, in the structure's order.", "Nearly all the compounds of Cm from which the hull is built are copies of like elements' compounds, so a missing competing phase is likelier than usual.", "Curium has no stable isotope, so this crystal is radioactive.", "Its gap is called direct or indirect in the zone of the magnetic cell, which is twice as large as the crystal's primitive cell and folds its bands.", "The gap of a halide in r²SCAN+rVV10 is typically 25 to 35% too narrow, by our tests.", "With spin–orbit coupling a gap in r²SCAN+rVV10 is usually too narrow, so it needn't be nearer the real one than the gap without.", "r²SCAN+rVV10 can choose the wrong magnetic order, or give one to a crystal that really has none."], "structure": {"cell": {"a": 7.43, "b": 4.221, "c": 7.545, "beta": 118.51}, "sites": [["Cm", "1a", 0, 0, 0], ["Cm", "1b", 0.3299, 0.5, 0.6658], ["Br", "1a", 0.0256, 0, 0.4136], ["Br", "1a", 0.582, 0, 0.6098], ["Cl", "1a", 0.3634, 0, 0.937], ["Cl", "1b", 0.2637, 0.5, 0.2379], ["Cl", "1b", 0.7431, 0.5, 0.0146], ["Cl", "1b", 0.982, 0.5, 0.7386]], "relaxed_in": "r²SCAN+rVV10", "before_relaxation": {"source": "a guess, made by putting other elements into another crystal's structure, with its cell estimated from like compounds, by learned potentials and a fit to DFT's volumes", "space_group": "Pm", "cell": {"a": 7.451, "b": 4.28, "c": 7.55, "beta": 118.71}, "sites": [["Cm", "1a", 0, 0, 0], ["Cm", "1b", 0.3304, 0.5, 0.6684], ["Br", "1a", 0.031, 0, 0.4153], ["Br", "1a", 0.5802, 0, 0.6148], ["Cl", "1a", 0.3604, 0, 0.9339], ["Cl", "1b", 0.2607, 0.5, 0.238], ["Cl", "1b", 0.7448, 0.5, 0.014], ["Cl", "1b", 0.9836, 0.5, 0.7403]]}}, "values": {"formation_energy_eV_per_atom": -2.433, "energy_above_hull_meV_per_atom": 7, "cohesive_energy_eV_per_atom": 4.49, "band_gap_eV": 3.54, "gap_is_direct": false, "least_direct_gap_eV": 3.58, "density_g_per_cm3": 6.35, "volume_Å3_per_atom": 25.99, "magnetic_order": "antiferromagnetic", "kind_of_order_is_decided_in_this_method": true, "net_moment_μB_per_formula_unit": 0.0, "formation_energy_with_spin_orbit_eV_per_atom": -2.406, "band_gap_with_spin_orbit_eV": 3.21, "dimensions_of_bonding": 3, "is_polar": true, "nearest_neighbours_Å": {"Cm–Cl": 2.85, "Cm–Br": 2.98}, "neighbours": {"Cm1": "7 Cl at 2.85 to 2.96 Å and 2 Br at 3.03 and 3.10 Å [CmCl₇Br₂ tricapped trigonal prism]", "Cm2": "5 Cl at 2.87 to 3.03 Å and 4 Br (2 at 2.98 and 2 at 3.01 Å) [CmCl₅Br₄ tricapped trigonal prism]", "Br1 and Br2": "3 Cm at 2.98 to 3.10 Å", "Cl1, Cl2 and Cl3": "3 Cm at 2.86 to 3.03 Å", "Cl4": "3 Cm (2 at 2.85 and 1 at 2.89 Å)"}, "lowest_mixture_of_other_formulas": [{"formula": "CmCl3", "space_group": "P6_3/m", "share_of_atoms": 0.667, "formation_energy_eV_per_atom": -2.631}, {"formula": "CmBr3", "space_group": "Cmcm", "share_of_atoms": 0.333, "formation_energy_eV_per_atom": -2.057, "structure_is_by_analogy": true}], "energy_above_that_mixture_meV_per_atom": 7}, "notes_on_the_results": {"notes": ["Through its 2 Br and 7 Cl, Cm1 shares faces with 2 Cm, and edges with 6 Cm. Through its 4 Br and 5 Cl, Cm2 shares faces with 2 Cm, and edges with 6 Cm.", "The formation energy is relative to antiferromagnetic distorted double hcp Cm, solid Br₂ and Cl₂ molecules.", "Another structure of this formula, one built by analogy with a form of NdBrCl₂, in space group P2_1/m, lies 6 meV per atom below the crystal. That structure has a formation energy of −2.439 eV per atom and 25.9 Å³ per atom, and is listed with 8 atoms in its primitive cell. On its own mesh of k-points, that structure's gap is 3.3 eV in r²SCAN+rVV10 (a full calculation may find another magnetic order, and a gap that differs by about 1 eV).", "The relaxed crystal is itself among the listed phases, one built by analogy with a form of PrBrCl₂."]}, "run_times": {"relaxation_and_ground_state": ["r²SCAN+rVV10 single point, 13 runs (spin-polarised): from 28 s (8 atoms, 32 k-points, light settings) to 81 s (8 atoms, 48 k-points) on 4 vCPUs (Intel Xeon), summing to 12 min.", "r²SCAN+rVV10 single point, 6 runs (spin-polarised): from 18 s (16 atoms, 24 k-points, light settings) to 91 s (16 atoms, 96 k-points) on 16 vCPUs (Intel Xeon), summing to 5.1 min.", "r²SCAN+rVV10 relaxation (8 atoms, 48 k-points, spin-polarised, 5 steps): 75 s on 16 vCPUs (Intel Xeon).", "r²SCAN+rVV10 single point with band energies, 3 runs (16 atoms, spin-polarised): from 40 s (16 k-points, bands at 12 k-points) to 3.0 min (96 k-points, bands at 105 k-points) on 16 vCPUs (Intel Xeon), summing to 5.8 min.", "r²SCAN+rVV10+SOC single point with band energies, 2 runs (16 atoms, 16 k-points): 4.9 min (bands at 12 k-points) and 35 min (with a search for the band edges over many further k-points) on 16 vCPUs (Intel Xeon).", "Together these used 15 vCPU-hours."]}}